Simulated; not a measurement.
{"formula": "BiGaTe", "space_group": "Cm", "property": "point defect", "of": {"defect": "I on Te's site", "site": ["Te", "2a", 0.2502, 0, 0.6809]}, "method": {"name": "DD-RSH-CAM supercell at one k-point, with the atoms held where r²SCAN+rVV10 left them after a search in PBEsol, and corrected for its size", "program": "VASP 6.6.1, with our DFT code for the band gap and the permittivities, and pydefect 0.10.1 for the correction", "known_error": "Seventeen donors' levels were 0.19 eV from measured ones on average, but the six deeper than 0.1 eV were 0.4 off and the worst 1.7."}, "notes": ["Charges from +1 to −1 were calculated, in a supercell of 48 atoms whose images lie 10.8 Å apart. There, at one mean-value k-point, away from Γ, VASP relaxed 13 defect structures with PBEsol, and then, with r²SCAN+rVV10, the best at each charge that the defect held. A relaxation stops, often at its first step in the second functional, once it is predicted to gain under 4 meV more in the first or 8 meV in the second, and that gain is counted. One that runs out of steps may have up to 50 meV left. The size correction (after Kumagai and Oba) uses a static permittivity of 9.5 to 13.8 by axis. Of two sites it is on the one that is lowest at a charge of +1, by 0.05 eV in PBEsol. Its other charges were started only there, and on another site its levels may differ.", "Only the nearest neighbours are listed, so longer bonds may be left out.", "The remaining notes are on the crystal's structure and ground state.", "The ground state's two gaps alone don't show whether spin–orbit coupling has inverted the bands.", "Without spin–orbit coupling, the gap in r²SCAN+rVV10 of a compound of Pb, Bi or Po can be far wider than the real one, as it is in PbTe and Bi₂Te₃.", "With spin–orbit coupling a gap in r²SCAN+rVV10 is usually too narrow, unless the bands are inverted, so it needn't be nearer the real one than the gap without."], "caution": "Some of these results are doubtful; see the notes after them.", "structure": {"cell": {"a": 16.307, "b": 4.151, "c": 6.856, "beta": 115.49}, "sites": [["Bi", "2a", 0, 0, 0], ["Bi", "2a", 0.4931, 0, 0.678], ["Ga", "2a", 0.1836, 0, 0.2512], ["Ga", "2a", 0.674, 0, 0.7872], ["Te", "2a", 0.2502, 0, 0.6809], ["Te", "2a", 0.7798, 0, 0.2101]], "relaxed_in": "r²SCAN+rVV10", "starting_structure": "a calculated one from the Alexandria database"}, "values": {"host_band_gap_eV": 1.6, "stable_charges": [1, 0], "transition_levels": [{"charges": "+1/0", "above_valence_band_eV": null, "below_conduction_band_eV": null}]}, "ground_state": {"method": "r²SCAN+rVV10", "program": "our DFT code", "energy_above_hull_meV_per_atom": 52, "magnetic_order": "none"}, "notes_on_the_results": {"notes": ["VASP then ran DD-RSH-CAM on three of the defect's structures and on the perfect cell, with the atoms held. Those are the states that were stable in r²SCAN or might become so, and the hybrid hasn't tested any other charge. The valence-band top is the perfect cell's highest level, moved by r²SCAN's step from its k-point to the true top, and the gap of 1.6 eV is DD-RSH-CAM's by our DFT code. These values leave out spin–orbit coupling, which narrows the ground state's gap by 0.59 eV. DD-RSH-CAM's share of exact exchange falls from 100% at short range to 10% at long range, which is the inverse of the crystal's electronic permittivity, and is half way between at 0.4 Å.", "A carrier is widely spread in the hybrid. In so small a cell its exchange with itself and the size correction then make its level too deep, so that isn't settled.", "As the Fermi level rises through the gap, the defect's charge goes from +1 to 0. (+1/0) isn't settled, and came out 1.48 eV above the valence-band top and 0.13 eV below the conduction-band bottom. No negative state was found to be stable in the gap (though the crossing (0/−1) lies only 0.08 eV inside the conduction band).", "Counting from the valence-band top, the study from r²SCAN+rVV10's energies, in HSE06's gap of 1.5 eV, has (+1/−1) at 1.39 eV. That puts (+1/−1) 0.11 eV below HSE06's conduction-band bottom. Not all of that study's levels are settled.", "At a charge of +1, it has 3 Ga at 2.84 to 2.87 Å, where Te had 3 Ga at 2.67 Å, and lies 0.3 Å off the site. At a charge of 0, with one unpaired electron and 83% of the atoms' spin on eight Bi, it has 3 Ga at 2.85 to 2.87 Å, where Te had 3 Ga at 2.67 Å, and lies 0.3 Å off the site.", "At a charge of 0 a carrier has a wide orbital, which in so small a cell gains up to 0.16 eV too much by exchange with itself, so it may be bound that much less."]}, "run_times": {"this_property": ["Our DFT code, r²SCAN DFPT permittivity and Born charges with their ground state (6 atoms, 135 k-points, 525-point k-mesh for the density and further k-points of its own for the field's response): 2.4 min on 16 vCPUs (Intel Xeon).", "Our DFT code, RPA@r²SCAN dielectric matrix at one q-point with its ground state (6 atoms, 4 k-points, 874 empty bands, 150 eV screening cutoff): 14 s on 16 vCPUs (AMD EPYC).", "Our DFT code, DD-RSH-CAM single point (6 atoms, 80 k-points): 2.9 min on 16 vCPUs (Intel Xeon).", "Our DFT code, DD-RSH-CAM's screened stand-in single point with band energies (6 atoms, 80 k-points, bands at 5 k-points): 3.7 min on 16 vCPUs (Intel Xeon).", "Our DFT code, r²SCAN single point, 2 runs (6 atoms): 8 s (48 k-points) and 18 s (200 k-points) on 4 vCPUs (AMD EPYC).", "Our DFT code, r²SCAN single point with band energies, 5 runs (6 atoms): from 10 s (48 k-points, bands at 11 k-points) to 24 s (135 k-points, bands at 4 k-points) on 4 vCPUs, summing to 90 s.", "Our DFT code, HSE06 single point with band energies (6 atoms, 80 k-points, bands at 5 k-points): 3.4 min on 16 vCPUs (Intel Xeon).", "Our DFT code, r²SCAN DFPT Γ-point phonons, permittivity and Born charges with their ground state (6 atoms, 135 k-points, 525-point k-mesh for the density and further k-points of its own for the field's response): 2.6 min on 16 vCPUs (Intel Xeon).", "pydefect, finite-size charge corrections, 15 runs: 2 to 3 s each on 4 vCPUs (Intel Xeon), summing to 31 s.", "Its runs, timed or not, include those on the perfect crystal, and the semilocal search for the defect's structures."]}}